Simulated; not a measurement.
{"material": "amorphous Al₀.₈La₀.₂O₁.₀₉N₀.₂₇ on GaN", "family": "amorphous insulators on GaN and silicon carbide", "design": {"channel": "GaN", "host": "Al", "guest": "La", "share": 0.2, "nitrogen": 0.2}, "what": "one periodic stack of amorphous Al₀.₈La₀.₂O₁.₀₉N₀.₂₇ and GaN(0001), with two interfaces", "formula": "Al44Ga120La11H18N137O66", "method": "Quenched from the melt with the learned potential PET-MAD, and partly relaxed in r²SCAN with the channel's inner planes held. The barriers use this stack's line-up, HSE06 edges for the channel, and dielectric-dependent PBE0 edges for the vibrating glass. The channel is two mirrored halves, whose backs are capped with hydrogen and face each other across a gap.", "check_against_measurements": {"summary": "Barriers for holes were compared with 18 photoemission values from three groups, mostly of simple oxides on GaN. A change of insulator within one group's values was 0.63 eV off, against 1.03 eV for predicting no change, but among the metal oxides alone it was hardly better than predicting no change. Barriers for electrons failed the same check (1.6 eV off, no better than no change), and oxynitrides, the interface's own dipole and the other properties are unchecked.", "properties": {"barrier for holes": {"bar": "missed, with an error in a change of 0.63 eV, where 0.5 was allowed and predicting no change gives 1.03", "least_change_taken_as_resolved": "0.65 eV"}}, "failed": {"barrier for electrons": "an error in a change of 1.63 eV, against a bar of 0.50 and 1.60 for predicting no change"}}, "known_limit": "Against 12 measured cases on GaN and SiC, ten of this method's conduction edges were within about 0.8 eV, as often high as low. MgO's was about 3 eV too low, and that of an oxide of Al and Ti 1.5 eV too high. So a change in the barrier for electrons between insulators was no better than predicting none.", "caveats": ["By our own rule, a cell is partly crystallised if its cations' strongest Bragg peak is over half a perfect crystal's. Glassy ones have 0.15 to 0.4 of it, and some lie between.", "The hybrid's gaps of these glasses can miss those of real films by about 2 eV either way. Silica's is 9.9 eV against a measured 8.9 (Afanas'ev and Stesmans, 2000), and MgO's barriers on GaN are 2.3 eV for holes and 0.1 for electrons, against a measured 1.2 and 2.8 (Supardan and colleagues, 2019)."], "against_photoemission": "This very pair wasn't compared. In the check's Al₂O₃ on GaN, the insulator's conduction edge over the channel's valence edge is 0.13 eV above the median of 3 series of measurements (whose values span 0.8 eV), and the barrier for holes is within 0.1 eV of the median of 2 series of measurements (whose values span 0.8 eV). Nitrogen moves the valence edge, and this design may miss by another amount.", "quench_ps": 13.8, "partly_crystallised": false, "strongest_bragg_peak_of_the_cations": 0.144, "barriers_ev": {"electrons": 1.888, "holes": 0.246}, "r2scan_gap_at_one_k_point_ev": 1.454, "largest_force_left_ev_angstrom": 0.119, "structure_from_learned_potential": {"lattice_angstrom": [[9.567, 5.524, 0.0], [-9.567, 5.524, 0.0], [0.0, 0.0, 47.843]], "sites_fractional": [["Ga", 0.0056, 0.4972, 0.5889], ["Ga", 0.1658, 0.8282, 0.5894], ["Ga", 0.9979, 0.9941, 0.592], ["Ga", 0.167, 0.3307, 0.5853], ["Ga", 0.3352, 0.666, 0.5869], ["Ga", 0.3293, 0.1587, 0.5839], ["Ga", 0.4993, 0.4951, 0.5837], ["Ga", 0.6643, 0.8266, 0.5869], ["Ga", 0.502, 0.0004, 0.5835], ["Ga", 0.6677, 0.3329, 0.5814], ["Ga", 0.8331, 0.6635, 0.5858], ["Ga", 0.8387, 0.1646, 0.5853], ["N", 0.1676, 0.6645, 0.574], ["N", 0.3312, 0.9923, 0.5732], ["N", 0.1599, 0.1595, 0.5731], ["N", 0.333, 0.4994, 0.5724], ["N", 0.5009, 0.8324, 0.5726], ["N", 0.4977, 0.3271, 0.571], ["N", 0.6669, 0.6631, 0.5718], ["N", 0.8327, 0.9948, 0.5742], ["N", 0.6703, 0.1655, 0.572], ["N", 0.8402, 0.4998, 0.5734], ["N", 0.0018, 0.8306, 0.5746], ["N", 0.0021, 0.3331, 0.5729], ["Ga", 0.1667, 0.6668, 0.533], ["Ga", 0.332, 0.998, 0.532], ["Ga", 0.1641, 0.1648, 0.5325], ["Ga", 0.3328, 0.5002, 0.5318], ["Ga", 0.5003, 0.8324, 0.532], ["Ga", 0.499, 0.3326, 0.5308], ["Ga", 0.6672, 0.6669, 0.5316], ["Ga", 0.8341, 0.9988, 0.5331], ["Ga", 0.6676, 0.166, 0.5312], ["Ga", 0.8362, 0.5017, 0.5321], ["Ga", 0.0011, 0.8342, 0.5334], ["Ga", 0.0005, 0.3342, 0.5321], ["N", 0.0, 0.5, 0.5188], ["N", 0.1667, 0.8333, 0.5188], ["N", 0.0, 0.0, 0.5188], ["N", 0.1667, 0.3333, 0.5188], ["N", 0.3333, 0.6667, 0.5188], ["N", 0.3333, 0.1667, 0.5188], ["N", 0.5, 0.5, 0.5188], ["N", 0.6667, 0.8333, 0.5188], ["N", 0.5, 0.0, 0.5188], ["N", 0.6667, 0.3333, 0.5188], ["N", 0.8333, 0.6667, 0.5188], ["N", 0.8333, 0.1667, 0.5188], ["Ga", 0.0, 0.5, 0.4779], ["Ga", 0.1667, 0.8333, 0.4779], ["Ga", 0.0, 0.0, 0.4779], ["Ga", 0.1667, 0.3333, 0.4779], ["Ga", 0.3333, 0.6667, 0.4779], ["Ga", 0.3333, 0.1667, 0.4779], ["Ga", 0.5, 0.5, 0.4779], ["Ga", 0.6667, 0.8333, 0.4779], ["Ga", 0.5, 0.0, 0.4779], ["Ga", 0.6667, 0.3333, 0.4779], ["Ga", 0.8333, 0.6667, 0.4779], ["Ga", 0.8333, 0.1667, 0.4779], ["N", 0.1667, 0.6667, 0.4645], ["N", 0.3333, 1.0, 0.4645], ["N", 0.1667, 0.1667, 0.4645], ["N", 0.3333, 0.5, 0.4645], ["N", 0.5, 0.8333, 0.4645], ["N", 0.5, 0.3333, 0.4645], ["N", 0.6667, 0.6667, 0.4645], ["N", 0.8333, 1.0, 0.4645], ["N", 0.6667, 0.1667, 0.4645], ["N", 0.8333, 0.5, 0.4645], ["N", 0.0, 0.8333, 0.4645], ["N", 1.0, 0.3333, 0.4645], ["Ga", 0.1667, 0.6667, 0.4236], ["Ga", 0.3333, 1.0, 0.4236], ["Ga", 0.1667, 0.1667, 0.4236], ["Ga", 0.3333, 0.5, 0.4236], ["Ga", 0.5, 0.8333, 0.4236], ["Ga", 0.5, 0.3333, 0.4236], ["Ga", 0.6667, 0.6667, 0.4236], ["Ga", 0.8333, 1.0, 0.4236], ["Ga", 0.6667, 0.1667, 0.4236], ["Ga", 0.8333, 0.5, 0.4236], ["Ga", 0.0, 0.8333, 0.4236], ["Ga", 1.0, 0.3333, 0.4236], ["N", 0.0, 0.5, 0.4102], ["N", 0.1667, 0.8333, 0.4102], ["N", 0.0, 0.0, 0.4102], ["N", 0.1667, 0.3333, 0.4102], ["N", 0.3333, 0.6667, 0.4102], ["N", 0.3333, 0.1667, 0.4102], ["N", 0.5, 0.5, 0.4102], ["N", 0.6667, 0.8333, 0.4102], ["N", 0.5, 0.0, 0.4102], ["N", 0.6667, 0.3333, 0.4102], ["N", 0.8333, 0.6667, 0.4102], ["N", 0.8333, 0.1667, 0.4102], ["Ga", 0.0, 0.5, 0.3693], ["Ga", 0.1667, 0.8333, 0.3693], ["Ga", 0.0, 0.0, 0.3693], ["Ga", 0.1667, 0.3333, 0.3693], ["Ga", 0.3333, 0.6667, 0.3693], ["Ga", 0.3333, 0.1667, 0.3693], ["Ga", 0.5, 0.5, 0.3693], ["Ga", 0.6667, 0.8333, 0.3693], ["Ga", 0.5, 0.0, 0.3693], ["Ga", 0.6667, 0.3333, 0.3693], ["Ga", 0.8333, 0.6667, 0.3693], ["Ga", 0.8333, 0.1667, 0.3693], ["N", 0.1667, 0.6667, 0.3559], ["N", 0.3333, 1.0, 0.3559], ["N", 0.1667, 0.1667, 0.3559], ["N", 0.3333, 0.5, 0.3559], ["N", 0.5, 0.8333, 0.3559], ["N", 0.5, 0.3333, 0.3559], ["N", 0.6667, 0.6667, 0.3559], ["N", 0.8333, 1.0, 0.3559], ["N", 0.6667, 0.1667, 0.3559], ["N", 0.8333, 0.5, 0.3559], ["N", 0.0, 0.8333, 0.3559], ["N", 1.0, 0.3333, 0.3559], ["H", 0.3333, 1.0, 0.3346], ["H", 0.1667, 0.1667, 0.3346], ["H", 0.3333, 0.5, 0.3346], ["H", 0.5, 0.8333, 0.3346], ["H", 0.6667, 0.6667, 0.3346], ["H", 0.6667, 0.1667, 0.3346], ["H", 0.8333, 0.5, 0.3346], ["H", 0.0, 0.8333, 0.3346], ["H", 1.0, 0.3333, 0.3346], ["Ga", 0.9938, 0.4986, 0.9991], ["Ga", 0.1714, 0.8416, 0.9998], ["Ga", 0.0074, 0.0047, 0.0005], ["Ga", 0.1652, 0.3369, 0.9959], ["Ga", 0.3336, 0.6677, 0.0067], ["Ga", 0.3403, 0.1784, 0.9993], ["Ga", 0.5039, 0.5062, 0.0008], ["Ga", 0.6713, 0.8338, 0.9997], ["Ga", 0.5045, 0.0068, 0.9999], ["Ga", 0.674, 0.3391, 0.0009], ["Ga", 0.8365, 0.6694, 0.9978], ["Ga", 0.8383, 0.1687, 0.0015], ["N", 0.1664, 0.6699, 0.0117], ["N", 0.3384, 0.0066, 0.0128], ["N", 0.1722, 0.1742, 0.0132], ["N", 0.3325, 0.5008, 0.0131], ["N", 0.5025, 0.8372, 0.0121], ["N", 0.505, 0.3391, 0.0141], ["N", 0.671, 0.6708, 0.0137], ["N", 0.8367, 0.0012, 0.0136], ["N", 0.6703, 0.1676, 0.0139], ["N", 0.8359, 0.5059, 0.0146], ["N", 0.0047, 0.8365, 0.0136], ["N", 0.0025, 0.3371, 0.0132], ["Ga", 0.1642, 0.6668, 0.0545], ["Ga", 0.3338, 0.0015, 0.054], ["Ga", 0.1676, 0.1679, 0.0537], ["Ga", 0.3326, 0.4972, 0.0546], ["Ga", 0.5024, 0.8357, 0.0547], ["Ga", 0.5006, 0.3335, 0.0544], ["Ga", 0.6682, 0.667, 0.0541], ["Ga", 0.8344, 0.0003, 0.0544], ["Ga", 0.6675, 0.1674, 0.0545], ["Ga", 0.8334, 0.5011, 0.0544], ["Ga", 0.9997, 0.8333, 0.054], ["Ga", 0.0012, 0.334, 0.0539], ["N", 0.0, 0.5, 0.0677], ["N", 0.1667, 0.8333, 0.0677], ["N", 0.0, 0.0, 0.0677], ["N", 0.1667, 0.3333, 0.0677], ["N", 0.3333, 0.6667, 0.0677], ["N", 0.3333, 0.1667, 0.0677], ["N", 0.5, 0.5, 0.0677], ["N", 0.6667, 0.8333, 0.0677], ["N", 0.5, 0.0, 0.0677], ["N", 0.6667, 0.3333, 0.0677], ["N", 0.8333, 0.6667, 0.0677], ["N", 0.8333, 0.1667, 0.0677], ["Ga", 0.0, 0.5, 0.1086], ["Ga", 0.1667, 0.8333, 0.1086], ["Ga", 0.0, 0.0, 0.1086], ["Ga", 0.1667, 0.3333, 0.1086], ["Ga", 0.3333, 0.6667, 0.1086], ["Ga", 0.3333, 0.1667, 0.1086], ["Ga", 0.5, 0.5, 0.1086], ["Ga", 0.6667, 0.8333, 0.1086], ["Ga", 0.5, 0.0, 0.1086], ["Ga", 0.6667, 0.3333, 0.1086], ["Ga", 0.8333, 0.6667, 0.1086], ["Ga", 0.8333, 0.1667, 0.1086], ["N", 0.1667, 0.6667, 0.122], ["N", 0.3333, 1.0, 0.122], ["N", 0.1667, 0.1667, 0.122], ["N", 0.3333, 0.5, 0.122], ["N", 0.5, 0.8333, 0.122], ["N", 0.5, 0.3333, 0.122], ["N", 0.6667, 0.6667, 0.122], ["N", 0.8333, 1.0, 0.122], ["N", 0.6667, 0.1667, 0.122], ["N", 0.8333, 0.5, 0.122], ["N", 0.0, 0.8333, 0.122], ["N", 1.0, 0.3333, 0.122], ["Ga", 0.1667, 0.6667, 0.1629], ["Ga", 0.3333, 1.0, 0.1629], ["Ga", 0.1667, 0.1667, 0.1629], ["Ga", 0.3333, 0.5, 0.1629], ["Ga", 0.5, 0.8333, 0.1629], ["Ga", 0.5, 0.3333, 0.1629], ["Ga", 0.6667, 0.6667, 0.1629], ["Ga", 0.8333, 1.0, 0.1629], ["Ga", 0.6667, 0.1667, 0.1629], ["Ga", 0.8333, 0.5, 0.1629], ["Ga", 0.0, 0.8333, 0.1629], ["Ga", 1.0, 0.3333, 0.1629], ["N", 0.0, 0.5, 0.1762], ["N", 0.1667, 0.8333, 0.1762], ["N", 0.0, 0.0, 0.1762], ["N", 0.1667, 0.3333, 0.1762], ["N", 0.3333, 0.6667, 0.1762], ["N", 0.3333, 0.1667, 0.1762], ["N", 0.5, 0.5, 0.1762], ["N", 0.6667, 0.8333, 0.1762], ["N", 0.5, 0.0, 0.1762], ["N", 0.6667, 0.3333, 0.1762], ["N", 0.8333, 0.6667, 0.1762], ["N", 0.8333, 0.1667, 0.1762], ["Ga", 0.0, 0.5, 0.2171], ["Ga", 0.1667, 0.8333, 0.2171], ["Ga", 0.0, 0.0, 0.2171], ["Ga", 0.1667, 0.3333, 0.2171], ["Ga", 0.3333, 0.6667, 0.2171], ["Ga", 0.3333, 0.1667, 0.2171], ["Ga", 0.5, 0.5, 0.2171], ["Ga", 0.6667, 0.8333, 0.2171], ["Ga", 0.5, 0.0, 0.2171], ["Ga", 0.6667, 0.3333, 0.2171], ["Ga", 0.8333, 0.6667, 0.2171], ["Ga", 0.8333, 0.1667, 0.2171], ["N", 0.1667, 0.6667, 0.2305], ["N", 0.3333, 1.0, 0.2305], ["N", 0.1667, 0.1667, 0.2305], ["N", 0.3333, 0.5, 0.2305], ["N", 0.5, 0.8333, 0.2305], ["N", 0.5, 0.3333, 0.2305], ["N", 0.6667, 0.6667, 0.2305], ["N", 0.8333, 1.0, 0.2305], ["N", 0.6667, 0.1667, 0.2305], ["N", 0.8333, 0.5, 0.2305], ["N", 0.0, 0.8333, 0.2305], ["N", 1.0, 0.3333, 0.2305], ["H", 0.3333, 1.0, 0.2518], ["H", 0.1667, 0.1667, 0.2518], ["H", 0.3333, 0.5, 0.2518], ["H", 0.5, 0.8333, 0.2518], ["H", 0.6667, 0.6667, 0.2518], ["H", 0.6667, 0.1667, 0.2518], ["H", 0.8333, 0.5, 0.2518], ["H", 0.0, 0.8333, 0.2518], ["H", 1.0, 0.3333, 0.2518], ["La", 0.2006, 0.9797, 0.776], ["O", 0.9557, 0.6749, 0.8591], ["O", 0.7684, 0.6572, 0.8119], ["O", 0.7627, 0.7522, 0.6739], ["O", 0.631, 0.9235, 0.8173], ["O", 0.6062, 0.3531, 0.7765], ["Al", 0.0497, 0.5868, 0.7048], ["Al", 0.03, 0.703, 0.8926], ["O", 0.0947, 0.5653, 0.7389], ["Al", 0.7274, 0.0536, 0.7399], ["O", 0.7897, 0.1577, 0.7696], ["O", 0.356, 0.5721, 0.8982], ["O", 0.8221, 0.5875, 0.7668], ["O", 0.6952, 0.1995, 0.6703], ["La", 0.6133, 0.6748, 0.923], ["Al", 0.995, 0.9838, 0.9], ["O", 0.5089, 0.4106, 0.8163], ["O", 0.4959, 0.8759, 0.6737], ["O", 0.5834, 0.789, 0.8729], ["O", 0.085, 0.0491, 0.7043], ["Al", 0.9756, 0.1771, 0.8579], ["O", 0.848, 0.4641, 0.8214], ["Al", 0.6779, 0.1784, 0.9486], ["Al", 0.9222, 0.7435, 0.79], ["La", 0.8949, 0.4062, 0.7775], ["O", 0.0127, 0.0369, 0.8647], ["Al", 0.3498, 0.0307, 0.9469], ["O", 0.3616, 0.7577, 0.8379], ["N", 0.645, 0.4744, 0.9204], ["O", 0.8399, 0.1976, 0.6239], ["O", 0.5811, 0.0412, 0.7215], ["N", 0.9739, 0.9577, 0.6307], ["O", 0.7937, 0.1149, 0.8624], ["La", 0.4996, 0.1895, 0.8235], ["O", 0.109, 0.1861, 0.7605], ["O", 0.9396, 0.8679, 0.7635], ["Al", 0.3884, 0.7029, 0.6905], ["O", 0.2031, 0.6544, 0.6795], ["N", 0.6758, 0.3355, 0.9615], ["Al", 0.405, 0.0202, 0.7262], ["Al", 0.0122, 0.841, 0.9487], ["N", 0.8595, 0.6798, 0.959], ["Al", 0.6493, 0.4699, 0.6358], ["N", 0.0096, 0.0053, 0.9603], ["O", 0.4358, 0.3649, 0.7189], ["O", 0.6547, 0.5455, 0.8623], ["Al", 0.4511, 0.8551, 0.8075], ["O", 0.2627, 0.1492, 0.814], ["Al", 0.4731, 0.6141, 0.6388], ["O", 0.8398, 0.9598, 0.9139], ["O", 0.9437, 0.5495, 0.9123], ["Al", 0.1869, 0.666, 0.6408], ["O", 0.7423, 0.2092, 0.9145], ["Al", 0.2672, 0.6926, 0.7487], ["N", 0.4881, 0.4695, 0.6233], ["Al", 0.5499, 0.0505, 0.6853], ["O", 0.1765, 0.8122, 0.6287], ["Al", 0.7963, 0.5682, 0.7313], ["N", 0.3513, 0.1939, 0.958], ["Al", 0.6848, 0.1901, 0.6331], ["O", 0.182, 0.331, 0.6244], ["La", 0.2372, 0.3584, 0.7989], ["O", 0.8802, 0.1023, 0.7191], ["Al", 0.4433, 0.2747, 0.6871], ["La", 0.0187, 0.3773, 0.9268], ["O", 0.9408, 0.6605, 0.7092], ["O", 0.6836, 0.8447, 0.9611], ["O", 0.0122, 0.9135, 0.8134], ["O", 0.162, 0.3444, 0.7057], ["Al", 0.6251, 0.5924, 0.6872], ["O", 0.5087, 0.5062, 0.9627], ["Al", 0.1274, 0.0332, 0.8377], ["Al", 0.5306, 0.3666, 0.9498], ["O", 0.4039, 0.1397, 0.7489], ["O", 0.3023, 0.2629, 0.6686], ["O", 0.2526, 0.0262, 0.8624], ["Al", 0.4823, 0.4652, 0.8477], ["La", 0.8666, 0.0118, 0.7928], ["O", 0.6794, 0.6234, 0.7219], ["Al", 0.6786, 0.1702, 0.8805], ["N", 0.4122, 0.0928, 0.6901], ["O", 0.9274, 0.4313, 0.6863], ["Al", 0.6356, 0.5196, 0.7895], ["N", 0.3405, 0.5008, 0.8449], ["Al", 0.0718, 0.1823, 0.7244], ["O", 0.6746, 0.8753, 0.7493], ["Al", 0.3249, 0.3098, 0.634], ["La", 0.8668, 0.8691, 0.7179], ["Al", 0.5188, 0.7091, 0.7558], ["O", 0.0472, 0.5056, 0.6277], ["O", 0.0907, 0.3162, 0.8801], ["O", 0.7025, 0.3777, 0.7243], ["Al", 0.4078, 0.6698, 0.8643], ["O", 0.0792, 0.7336, 0.7927], ["La", 0.021, 0.311, 0.6593], ["Al", 0.5311, 0.3141, 0.7439], ["N", 0.6359, 0.7947, 0.627], ["Al", 0.801, 0.5735, 0.8408], ["O", 0.6556, 0.3055, 0.8674], ["O", 0.0243, 0.1894, 0.8227], ["O", 0.9646, 0.482, 0.9616], ["Al", 0.7466, 0.3691, 0.6882], ["N", 0.1489, 0.3228, 0.9569], ["O", 0.7886, 0.6387, 0.6245], ["O", 0.6677, 0.3311, 0.6211], ["Al", 0.8042, 0.8053, 0.6392], ["O", 0.1891, 0.8811, 0.9598], ["N", 0.6262, 0.4281, 0.6733], ["Al", 0.2775, 0.4102, 0.8795], ["O", 0.3978, 0.9787, 0.8011], ["N", 0.3563, 0.6877, 0.6275], ["O", 0.017, 0.8414, 0.9104], ["Al", 0.8229, 0.5126, 0.942], ["Al", 0.3415, 0.9368, 0.8786], ["O", 0.5056, 0.0335, 0.9596], ["O", 0.3966, 0.742, 0.7771], ["O", 0.5431, 0.0217, 0.6239], ["Al", 0.3435, 0.4625, 0.7096], ["Al", 0.6298, 0.9445, 0.8545], ["O", 0.3612, 0.0464, 0.91], ["La", 0.1676, 0.0008, 0.6602], ["O", 0.1591, 0.1306, 0.9117], ["N", 0.5204, 0.0191, 0.8657], ["N", 0.3794, 0.6394, 0.7268], ["Al", 0.6007, 0.4031, 0.8867], ["O", 0.5317, 0.5765, 0.7725], ["O", 0.8118, 0.139, 0.9616], ["N", 0.4015, 0.3286, 0.8784], ["O", 0.3141, 0.1545, 0.6219], ["Al", 0.1735, 0.1764, 0.9486], ["La", 0.1145, 0.6256, 0.8307], ["O", 0.2072, 0.7636, 0.8833], ["O", 0.1044, 0.466, 0.7976], ["Al", 0.8388, 0.9947, 0.9496], ["Al", 0.3014, 0.1495, 0.8911], ["O", 0.2841, 0.8544, 0.7374], ["Al", 0.516, 0.8596, 0.6366], ["N", 0.4513, 0.5812, 0.6774]]}, "structure_after_r2scan": {"lattice_angstrom": [[9.567, 5.524, 0.0], [-9.567, 5.524, 0.0], [0.0, 0.0, 47.843]], "sites_fractional": [["Ga", 0.0061, 0.4979, 0.589], ["Ga", 0.166, 0.8288, 0.5894], ["Ga", 0.9976, 0.994, 0.5923], ["Ga", 0.1672, 0.3311, 0.5857], ["Ga", 0.3353, 0.6667, 0.5871], ["Ga", 0.3293, 0.1594, 0.5843], ["Ga", 0.4995, 0.4955, 0.584], ["Ga", 0.6641, 0.8268, 0.5872], ["Ga", 0.5025, 0.0011, 0.5836], ["Ga", 0.6678, 0.3333, 0.5817], ["Ga", 0.8331, 0.6637, 0.5861], ["Ga", 0.8394, 0.1654, 0.5858], ["N", 0.168, 0.6651, 0.574], ["N", 0.3318, 0.9933, 0.5733], ["N", 0.1603, 0.1602, 0.5733], ["N", 0.3331, 0.5, 0.5726], ["N", 0.501, 0.8331, 0.5726], ["N", 0.498, 0.3276, 0.5711], ["N", 0.6671, 0.6635, 0.5719], ["N", 0.8325, 0.9956, 0.5743], ["N", 0.6709, 0.1663, 0.5721], ["N", 0.8402, 0.5, 0.5735], ["N", 0.0019, 0.8305, 0.5746], ["N", 0.0025, 0.3336, 0.5732], ["Ga", 0.1668, 0.6669, 0.5331], ["Ga", 0.332, 0.9981, 0.5322], ["Ga", 0.164, 0.1649, 0.5327], ["Ga", 0.3328, 0.5003, 0.532], ["Ga", 0.5003, 0.8325, 0.532], ["Ga", 0.499, 0.3327, 0.531], ["Ga", 0.6672, 0.667, 0.5318], ["Ga", 0.8341, 0.9989, 0.5332], ["Ga", 0.6677, 0.1661, 0.5313], ["Ga", 0.8363, 0.5019, 0.5322], ["Ga", 0.0011, 0.8342, 0.5335], ["Ga", 0.0006, 0.3342, 0.5324], ["N", 0.0, 0.5, 0.5188], ["N", 0.1667, 0.8333, 0.5188], ["N", 0.0, 0.0, 0.5188], ["N", 0.1667, 0.3333, 0.5188], ["N", 0.3333, 0.6667, 0.5188], ["N", 0.3333, 0.1667, 0.5188], ["N", 0.5, 0.5, 0.5188], ["N", 0.6667, 0.8333, 0.5188], ["N", 0.5, 0.0, 0.5188], ["N", 0.6667, 0.3333, 0.5188], ["N", 0.8333, 0.6667, 0.5188], ["N", 0.8333, 0.1667, 0.5188], ["Ga", 0.0, 0.5, 0.4779], ["Ga", 0.1667, 0.8333, 0.4779], ["Ga", 0.0, 0.0, 0.4779], ["Ga", 0.1667, 0.3333, 0.4779], ["Ga", 0.3333, 0.6667, 0.4779], ["Ga", 0.3333, 0.1667, 0.4779], ["Ga", 0.5, 0.5, 0.4779], ["Ga", 0.6667, 0.8333, 0.4779], ["Ga", 0.5, 0.0, 0.4779], ["Ga", 0.6667, 0.3333, 0.4779], ["Ga", 0.8333, 0.6667, 0.4779], ["Ga", 0.8333, 0.1667, 0.4779], ["N", 0.1667, 0.6667, 0.4645], ["N", 0.3333, 1.0, 0.4645], ["N", 0.1667, 0.1667, 0.4645], ["N", 0.3333, 0.5, 0.4645], ["N", 0.5, 0.8333, 0.4645], ["N", 0.5, 0.3333, 0.4645], ["N", 0.6667, 0.6667, 0.4645], ["N", 0.8333, 1.0, 0.4645], ["N", 0.6667, 0.1667, 0.4645], ["N", 0.8333, 0.5, 0.4645], ["N", 0.0, 0.8333, 0.4645], ["N", 1.0, 0.3333, 0.4645], ["Ga", 0.1667, 0.6667, 0.4236], ["Ga", 0.3333, 1.0, 0.4236], ["Ga", 0.1667, 0.1667, 0.4236], ["Ga", 0.3333, 0.5, 0.4236], ["Ga", 0.5, 0.8333, 0.4236], ["Ga", 0.5, 0.3333, 0.4236], ["Ga", 0.6667, 0.6667, 0.4236], ["Ga", 0.8333, 1.0, 0.4236], ["Ga", 0.6667, 0.1667, 0.4236], ["Ga", 0.8333, 0.5, 0.4236], ["Ga", 0.0, 0.8333, 0.4236], ["Ga", 1.0, 0.3333, 0.4236], ["N", 0.0, 0.5, 0.4102], ["N", 0.1667, 0.8333, 0.4102], ["N", 0.0, 0.0, 0.4102], ["N", 0.1667, 0.3333, 0.4102], ["N", 0.3333, 0.6667, 0.4102], ["N", 0.3333, 0.1667, 0.4102], ["N", 0.5, 0.5, 0.4102], ["N", 0.6667, 0.8333, 0.4102], ["N", 0.5, 0.0, 0.4102], ["N", 0.6667, 0.3333, 0.4102], ["N", 0.8333, 0.6667, 0.4102], ["N", 0.8333, 0.1667, 0.4102], ["Ga", 0.0, 0.5, 0.3693], ["Ga", 0.1667, 0.8333, 0.3693], ["Ga", 0.0, 0.0, 0.3693], ["Ga", 0.1667, 0.3333, 0.3693], ["Ga", 0.3333, 0.6667, 0.3693], ["Ga", 0.3333, 0.1667, 0.3693], ["Ga", 0.5, 0.5, 0.3693], ["Ga", 0.6667, 0.8333, 0.3693], ["Ga", 0.5, 0.0, 0.3693], ["Ga", 0.6667, 0.3333, 0.3693], ["Ga", 0.8333, 0.6667, 0.3693], ["Ga", 0.8333, 0.1667, 0.3693], ["N", 0.1667, 0.6667, 0.3559], ["N", 0.3333, 1.0, 0.3559], ["N", 0.1667, 0.1667, 0.3559], ["N", 0.3333, 0.5, 0.3559], ["N", 0.5, 0.8333, 0.3559], ["N", 0.5, 0.3333, 0.3559], ["N", 0.6667, 0.6667, 0.3559], ["N", 0.8333, 1.0, 0.3559], ["N", 0.6667, 0.1667, 0.3559], ["N", 0.8333, 0.5, 0.3559], ["N", 0.0, 0.8333, 0.3559], ["N", 1.0, 0.3333, 0.3559], ["H", 0.3333, 1.0, 0.3346], ["H", 0.1667, 0.1667, 0.3346], ["H", 0.3333, 0.5, 0.3346], ["H", 0.5, 0.8333, 0.3346], ["H", 0.6667, 0.6667, 0.3346], ["H", 0.6667, 0.1667, 0.3346], ["H", 0.8333, 0.5, 0.3346], ["H", 0.0, 0.8333, 0.3346], ["H", 1.0, 0.3333, 0.3346], ["Ga", 0.9906, 0.497, 0.9989], ["Ga", 0.1687, 0.8407, 0.9998], ["Ga", 0.0043, 0.0034, 0.0005], ["Ga", 0.162, 0.3353, 0.9958], ["Ga", 0.3317, 0.6671, 0.0065], ["Ga", 0.3375, 0.1775, 0.9992], ["Ga", 0.5015, 0.5053, 0.0007], ["Ga", 0.6689, 0.8326, 0.9995], ["Ga", 0.5017, 0.006, 1.0], ["Ga", 0.6709, 0.3381, 0.0007], ["Ga", 0.8341, 0.6682, 0.9979], ["Ga", 0.8357, 0.1678, 0.0013], ["N", 0.1641, 0.6691, 0.0118], ["N", 0.336, 0.0057, 0.0129], ["N", 0.1695, 0.1728, 0.0133], ["N", 0.3302, 0.5, 0.0132], ["N", 0.5006, 0.8367, 0.0122], ["N", 0.5025, 0.3383, 0.0141], ["N", 0.6685, 0.6699, 0.0137], ["N", 0.8342, 0.0003, 0.0137], ["N", 0.6679, 0.1669, 0.0139], ["N", 0.8333, 0.5044, 0.0146], ["N", 0.0025, 0.8358, 0.0137], ["N", 0.9999, 0.3359, 0.0133], ["Ga", 0.1637, 0.6667, 0.0543], ["Ga", 0.3336, 0.0015, 0.0539], ["Ga", 0.1673, 0.1678, 0.0536], ["Ga", 0.3324, 0.497, 0.0544], ["Ga", 0.5024, 0.8357, 0.0545], ["Ga", 0.5003, 0.3335, 0.0543], ["Ga", 0.668, 0.6669, 0.054], ["Ga", 0.8342, 0.0002, 0.0542], ["Ga", 0.6674, 0.1674, 0.0544], ["Ga", 0.8331, 0.501, 0.0543], ["Ga", 0.9994, 0.8332, 0.054], ["Ga", 0.0008, 0.3338, 0.0537], ["N", 0.0, 0.5, 0.0677], ["N", 0.1667, 0.8333, 0.0677], ["N", 0.0, 0.0, 0.0677], ["N", 0.1667, 0.3333, 0.0677], ["N", 0.3333, 0.6667, 0.0677], ["N", 0.3333, 0.1667, 0.0677], ["N", 0.5, 0.5, 0.0677], ["N", 0.6667, 0.8333, 0.0677], ["N", 0.5, 0.0, 0.0677], ["N", 0.6667, 0.3333, 0.0677], ["N", 0.8333, 0.6667, 0.0677], ["N", 0.8333, 0.1667, 0.0677], ["Ga", 0.0, 0.5, 0.1086], ["Ga", 0.1667, 0.8333, 0.1086], ["Ga", 0.0, 0.0, 0.1086], ["Ga", 0.1667, 0.3333, 0.1086], ["Ga", 0.3333, 0.6667, 0.1086], ["Ga", 0.3333, 0.1667, 0.1086], ["Ga", 0.5, 0.5, 0.1086], ["Ga", 0.6667, 0.8333, 0.1086], ["Ga", 0.5, 0.0, 0.1086], ["Ga", 0.6667, 0.3333, 0.1086], ["Ga", 0.8333, 0.6667, 0.1086], ["Ga", 0.8333, 0.1667, 0.1086], ["N", 0.1667, 0.6667, 0.122], ["N", 0.3333, 1.0, 0.122], ["N", 0.1667, 0.1667, 0.122], ["N", 0.3333, 0.5, 0.122], ["N", 0.5, 0.8333, 0.122], ["N", 0.5, 0.3333, 0.122], ["N", 0.6667, 0.6667, 0.122], ["N", 0.8333, 1.0, 0.122], ["N", 0.6667, 0.1667, 0.122], ["N", 0.8333, 0.5, 0.122], ["N", 0.0, 0.8333, 0.122], ["N", 1.0, 0.3333, 0.122], ["Ga", 0.1667, 0.6667, 0.1629], ["Ga", 0.3333, 1.0, 0.1629], ["Ga", 0.1667, 0.1667, 0.1629], ["Ga", 0.3333, 0.5, 0.1629], ["Ga", 0.5, 0.8333, 0.1629], ["Ga", 0.5, 0.3333, 0.1629], ["Ga", 0.6667, 0.6667, 0.1629], ["Ga", 0.8333, 1.0, 0.1629], ["Ga", 0.6667, 0.1667, 0.1629], ["Ga", 0.8333, 0.5, 0.1629], ["Ga", 0.0, 0.8333, 0.1629], ["Ga", 1.0, 0.3333, 0.1629], ["N", 0.0, 0.5, 0.1762], ["N", 0.1667, 0.8333, 0.1762], ["N", 0.0, 0.0, 0.1762], ["N", 0.1667, 0.3333, 0.1762], ["N", 0.3333, 0.6667, 0.1762], ["N", 0.3333, 0.1667, 0.1762], ["N", 0.5, 0.5, 0.1762], ["N", 0.6667, 0.8333, 0.1762], ["N", 0.5, 0.0, 0.1762], ["N", 0.6667, 0.3333, 0.1762], ["N", 0.8333, 0.6667, 0.1762], ["N", 0.8333, 0.1667, 0.1762], ["Ga", 0.0, 0.5, 0.2171], ["Ga", 0.1667, 0.8333, 0.2171], ["Ga", 0.0, 0.0, 0.2171], ["Ga", 0.1667, 0.3333, 0.2171], ["Ga", 0.3333, 0.6667, 0.2171], ["Ga", 0.3333, 0.1667, 0.2171], ["Ga", 0.5, 0.5, 0.2171], ["Ga", 0.6667, 0.8333, 0.2171], ["Ga", 0.5, 0.0, 0.2171], ["Ga", 0.6667, 0.3333, 0.2171], ["Ga", 0.8333, 0.6667, 0.2171], ["Ga", 0.8333, 0.1667, 0.2171], ["N", 0.1667, 0.6667, 0.2305], ["N", 0.3333, 1.0, 0.2305], ["N", 0.1667, 0.1667, 0.2305], ["N", 0.3333, 0.5, 0.2305], ["N", 0.5, 0.8333, 0.2305], ["N", 0.5, 0.3333, 0.2305], ["N", 0.6667, 0.6667, 0.2305], ["N", 0.8333, 1.0, 0.2305], ["N", 0.6667, 0.1667, 0.2305], ["N", 0.8333, 0.5, 0.2305], ["N", 0.0, 0.8333, 0.2305], ["N", 1.0, 0.3333, 0.2305], ["H", 0.3333, 1.0, 0.2518], ["H", 0.1667, 0.1667, 0.2518], ["H", 0.3333, 0.5, 0.2518], ["H", 0.5, 0.8333, 0.2518], ["H", 0.6667, 0.6667, 0.2518], ["H", 0.6667, 0.1667, 0.2518], ["H", 0.8333, 0.5, 0.2518], ["H", 0.0, 0.8333, 0.2518], ["H", 1.0, 0.3333, 0.2518], ["La", 0.1957, 0.9816, 0.7758], ["O", 0.9504, 0.6753, 0.8592], ["O", 0.7634, 0.6581, 0.812], ["O", 0.7602, 0.7512, 0.6739], ["O", 0.627, 0.9245, 0.8173], ["O", 0.6038, 0.3541, 0.7766], ["Al", 0.0477, 0.5895, 0.705], ["Al", 0.0254, 0.7017, 0.8924], ["O", 0.093, 0.5668, 0.7387], ["Al", 0.7264, 0.0557, 0.7399], ["O", 0.7881, 0.1594, 0.7696], ["O", 0.3532, 0.5701, 0.8981], ["O", 0.8175, 0.5887, 0.767], ["O", 0.6939, 0.2006, 0.6706], ["La", 0.6083, 0.6723, 0.9219], ["Al", 0.9906, 0.9817, 0.8996], ["O", 0.5056, 0.41, 0.8164], ["O", 0.4955, 0.8769, 0.6739], ["O", 0.5803, 0.7849, 0.8725], ["O", 0.0839, 0.0495, 0.7045], ["Al", 0.9709, 0.175, 0.8579], ["O", 0.8427, 0.4651, 0.8212], ["Al", 0.6727, 0.1758, 0.9486], ["Al", 0.9178, 0.7435, 0.7901], ["La", 0.8921, 0.4086, 0.7776], ["O", 0.0093, 0.0356, 0.8645], ["Al", 0.3448, 0.0287, 0.9469], ["O", 0.3588, 0.7546, 0.8375], ["N", 0.6411, 0.4733, 0.9206], ["O", 0.8403, 0.1985, 0.6243], ["O", 0.5805, 0.044, 0.7216], ["N", 0.9731, 0.9579, 0.6309], ["O", 0.7893, 0.1123, 0.8626], ["La", 0.4965, 0.1887, 0.8233], ["O", 0.1117, 0.1874, 0.7603], ["O", 0.9344, 0.8678, 0.7634], ["Al", 0.3862, 0.7039, 0.6907], ["O", 0.2013, 0.6563, 0.6794], ["N", 0.6705, 0.333, 0.9615], ["Al", 0.4039, 0.022, 0.7264], ["Al", 0.007, 0.8382, 0.9486], ["N", 0.8564, 0.6771, 0.9593], ["Al", 0.649, 0.4701, 0.6361], ["N", 0.0044, 0.0027, 0.9604], ["O", 0.4332, 0.3662, 0.7191], ["O", 0.6498, 0.5429, 0.8626], ["Al", 0.4475, 0.8554, 0.8074], ["O", 0.257, 0.1469, 0.8144], ["Al", 0.4727, 0.6148, 0.639], ["O", 0.8371, 0.9604, 0.9138], ["O", 0.94, 0.5489, 0.9124], ["Al", 0.1864, 0.668, 0.6408], ["O", 0.7364, 0.2061, 0.9147], ["Al", 0.2652, 0.6946, 0.7486], ["N", 0.4878, 0.4698, 0.6236], ["Al", 0.5485, 0.0514, 0.6855], ["O", 0.1763, 0.8138, 0.6285], ["Al", 0.7931, 0.5698, 0.7315], ["N", 0.3461, 0.1917, 0.9583], ["Al", 0.6851, 0.1909, 0.6335], ["O", 0.1818, 0.331, 0.6247], ["La", 0.2349, 0.3603, 0.7988], ["O", 0.8804, 0.1045, 0.7192], ["Al", 0.442, 0.2761, 0.6875], ["La", 0.0153, 0.3775, 0.926], ["O", 0.9381, 0.662, 0.7095], ["O", 0.679, 0.8421, 0.9611], ["O", 0.0071, 0.9108, 0.8136], ["O", 0.1596, 0.3445, 0.7055], ["Al", 0.6225, 0.5929, 0.6874], ["O", 0.5038, 0.5035, 0.9628], ["Al", 0.1235, 0.0291, 0.8378], ["Al", 0.5256, 0.3649, 0.9495], ["O", 0.4018, 0.1412, 0.7489], ["O", 0.3011, 0.2631, 0.669], ["O", 0.2472, 0.0223, 0.8626], ["Al", 0.4776, 0.4624, 0.8479], ["La", 0.8621, 0.0113, 0.7932], ["O", 0.6759, 0.6244, 0.7221], ["Al", 0.6729, 0.1663, 0.8806], ["N", 0.4122, 0.0953, 0.6903], ["O", 0.9257, 0.4332, 0.6865], ["Al", 0.6311, 0.5197, 0.7896], ["N", 0.3351, 0.4965, 0.8451], ["Al", 0.0711, 0.1827, 0.7245], ["O", 0.6725, 0.877, 0.749], ["Al", 0.3245, 0.3098, 0.6344], ["La", 0.8629, 0.87, 0.7183], ["Al", 0.5162, 0.7098, 0.7557], ["O", 0.047, 0.5084, 0.6277], ["O", 0.0862, 0.3126, 0.8805], ["O", 0.7006, 0.3793, 0.7245], ["Al", 0.4046, 0.6665, 0.8638], ["O", 0.0746, 0.7338, 0.7922], ["La", 0.0221, 0.3149, 0.6603], ["Al", 0.529, 0.315, 0.7441], ["N", 0.6352, 0.7946, 0.6271], ["Al", 0.7962, 0.5742, 0.8408], ["O", 0.6502, 0.3019, 0.8676], ["O", 0.0189, 0.1907, 0.8227], ["O", 0.9585, 0.4766, 0.9618], ["Al", 0.7446, 0.37, 0.6886], ["N", 0.1422, 0.3195, 0.9571], ["O", 0.7877, 0.6384, 0.6246], ["O", 0.6674, 0.3312, 0.6213], ["Al", 0.8035, 0.8052, 0.6394], ["O", 0.1846, 0.88, 0.9601], ["N", 0.624, 0.4285, 0.6736], ["Al", 0.2735, 0.4075, 0.8795], ["O", 0.3918, 0.9774, 0.8014], ["N", 0.3559, 0.6887, 0.6277], ["O", 0.0109, 0.8386, 0.9105], ["Al", 0.8178, 0.5103, 0.9418], ["Al", 0.3374, 0.9336, 0.8788], ["O", 0.5004, 0.0315, 0.96], ["O", 0.3965, 0.7464, 0.7765], ["O", 0.5447, 0.0225, 0.6238], ["Al", 0.3415, 0.4638, 0.7097], ["Al", 0.6253, 0.9416, 0.8546], ["O", 0.3556, 0.0435, 0.9101], ["La", 0.167, 0.0018, 0.6611], ["O", 0.1541, 0.1266, 0.9119], ["N", 0.5161, 0.0143, 0.8664], ["N", 0.377, 0.6392, 0.7269], ["Al", 0.5958, 0.3999, 0.8868], ["O", 0.5266, 0.5767, 0.7728], ["O", 0.8053, 0.1351, 0.9619], ["N", 0.3973, 0.3262, 0.8788], ["O", 0.3147, 0.1556, 0.6222], ["Al", 0.1684, 0.1743, 0.9485], ["La", 0.1107, 0.6283, 0.8305], ["O", 0.2023, 0.7609, 0.8836], ["O", 0.1026, 0.4684, 0.7978], ["Al", 0.8334, 0.9924, 0.9494], ["Al", 0.2966, 0.1465, 0.8911], ["O", 0.2821, 0.8554, 0.7368], ["Al", 0.5162, 0.8603, 0.6369], ["N", 0.4488, 0.5819, 0.6774]]}, "definitions": "The barrier for holes is the channel's valence edge less the insulator's, and that for electrons is the insulator's conduction edge less the channel's. By our own rule, the glass's valence edge passes over one filled level for every 20 anions, which in oxides usually puts it 0.2 to 0.7 eV under the highest, and with nitrogen can put it further. Its conduction edge passes over up to as many empty levels that are spread over fewer than ten atoms.", "run_times": ["r²SCAN and HSE06 on the channel's crystal (4 atoms): 11 s on 16 vCPUs (Intel Xeon).", "melt, quench and vibrations of the glass with PET-MAD, 6 runs (118 atoms): 2,097 to 2,229 s each on 4 vCPUs (AMD EPYC).", "r²SCAN relaxation of the glass in the DFT code, 6 runs (118 atoms): 132 to 334 s each on 16 vCPUs (Intel Xeon).", "levels of the glass in the DFT code, once with HSE06 and twice with dielectric-dependent PBE0, 6 runs (118 atoms): 230 to 458 s each on 16 vCPUs (AMD EPYC, Intel Xeon).", "melt and quench of the insulator on the channel with PET-MAD, 10 runs (306 atoms): 1,052 to 4,009 s each on 16 vCPUs (AMD EPYC, Intel Xeon).", "r²SCAN relaxation of the stack in the DFT code, 10 runs (396 atoms): 361 to 1,203 s each on 16 vCPUs (AMD EPYC, Intel Xeon)."]}